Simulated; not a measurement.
{"formula": "La2MgVO6", "space_group": "P2_1/c", "property": "effective masses", "method": {"name": "r²SCAN+U without spin–orbit coupling or phonons, as the bare bands' conductivity masses, averaged over each edge's carriers at 300 K", "program": "The DFT code and BoltzTraP2 26.3.1"}, "notes": ["A carrier's mass is the harmonic mean over directions.", "The distance to the next band is the least at one k-point, among the states within 0.1 eV of the edge.", "The masses are averaged over magnetic domains.", "The moments are held in their order, which a real crystal may have lost at 300 K. Another order, even of nearly the same energy, can halve or double a heavy mass.", "These masses can depend strongly on the U, and with the same U two codes differed by a quarter in one of our tests. Real carriers in such a crystal may hop as small polarons, which are left out.", "The remaining notes are on the crystal's structure and ground state.", "r²SCAN+U can choose the wrong magnetic order, or give one to a crystal that really has none.", "A U can give moments to a compound with one d electron that really has none, as it does the metal SrVO₃, and VO₂, whose ions really pair."], "caution": "Some of these results are doubtful; see the notes after them.", "structure": {"cell": {"a": 5.573, "b": 5.597, "c": 9.496, "beta": 125.87}, "sites": [["La", "4e", 0.2402, 0.0293, 0.7498], ["Mg", "2a", 0, 0, 0], ["V", "2d", 0.5, 0, 0.5], ["O", "4e", 0.1859, 0.214, 0.4606], ["O", "4e", 0.2448, 0.7242, 0.4586], ["O", "4e", 0.3351, 0.0117, 0.2626]], "relaxed_in": "r²SCAN+U (U = 1 eV on V)", "starting_structure": "a calculated one from the Alexandria database"}, "values": {"electron_mass_mₑ": 3.8, "electron_masses_by_direction_mₑ": {"normal to the ab plane": 2.6, "along b": 4.8, "along a": 4.9}, "electron_density_of_states_mass_mₑ": 5.2, "effective_density_of_conduction_states_at_300_K_per_cm3": 3e+20, "distance_to_the_next_conduction_band_of_its_spin_eV": 0.02, "hole_mass_mₑ": 11, "hole_masses_by_direction_mₑ": {"at 25° from the normal to the bc plane": 7.8, "along b": 8.3, "at 5° from [10−1]": 31}, "hole_density_of_states_mass_mₑ": 8.2, "effective_density_of_valence_states_at_300_K_per_cm3": 5.9e+20, "distance_to_the_next_valence_band_of_its_spin_eV": 0.0}, "ground_state": {"method": "r²SCAN+U", "program": "dft", "energy_above_hull_meV_per_atom": 0, "magnetic_order": "antiferromagnetic"}, "notes_on_the_results": {"notes": ["The gap of these bands, 1.20 eV, is well under HSE06's, 2.79, but HSE06 can overstate the gaps of such compounds, so either may be the nearer.", "The magnetic cell is twice as large as the crystal's primitive cell. That folds the bands, so the next band can be the same one, brought from another wavevector."], "on_the_method": {"known_error": "We have no test on magnets or on bands as narrow as its electrons' and holes', whose masses depend strongly on the functional and the U, and whose real carriers often hop as small polarons."}}, "run_times": {"this_property": ["r²SCAN+U single point with band energies, 5 runs (40 atoms, 96 k-points, spin-polarised): from 81 s (bands at 56 k-points) to 4.9 min (bands at 320 k-points) on 16 vCPUs (AMD EPYC), summing to 16 min.", "BoltzTraP2, band interpolation and Boltzmann transport (40 atoms, 12 bands, 414 irreducible k-points): 6 s on 4 vCPUs (AMD EPYC).", "Together these used 4.3 vCPU-hours."]}}